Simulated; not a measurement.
{"formula": "Ti3NbC2", "space_group": "R-3m", "property": "electric field gradients and quadrupole couplings", "method": {"name": "r²SCAN", "program": "our DFT code", "known_error": "In our tests on 74 crystals, 83 quadrupole couplings of various elements lay typically 10% from the measured ones, and within 25% four times in five, though small ones can be far off."}, "notes": ["The gradients are for atoms at rest. Vzz is the tensor's principal value of largest size. A coupling is the size of eQVzz/h, for the isotope's tabulated quadrupole moment Q (Stone, IAEA, INDC(NDS)-0833, 2021). A site's number counts its element's sites in the structure's order."], "caution": "Some of these results are doubtful; see the notes after them.", "structure": {"cell": {"a": 6.197, "c": 14.549}, "sites": [["Ti", "18h", 0.1658, 0.8342, 0.0784], ["Nb", "6c", 0, 0, 0.2522], ["C", "3a", 0, 0, 0], ["C", "9e", 0.5, 0, 0]], "relaxed_in": "r²SCAN", "starting_structure": "a calculated one from the Alexandria database"}, "values": {"sites": {"Ti": {"Vzz_1e21_V_per_m2": 0.91, "asymmetry": 0.17, "isotope": "49Ti", "quadrupole_coupling_size_MHz": 5.42, "highest_NQR_line_MHz": 1.16}, "Nb": {"Vzz_1e21_V_per_m2": -0.22, "asymmetry": 0.0, "Vzz_axis": "along c", "isotope": "93Nb", "quadrupole_coupling_size_MHz": 1.67, "highest_NQR_line_MHz": 0.279}, "C1": {"Vzz_1e21_V_per_m2": 0.67, "asymmetry": 0.0}, "C2": {"Vzz_1e21_V_per_m2": 0.67, "asymmetry": 0.32}}}, "ground_state": {"method": "r²SCAN", "program": "our DFT code", "energy_above_hull_meV_per_atom": 79, "magnetic_order": "none"}, "repeats": [{"of": "a calculation of field gradients", "report": ["Electric field gradients at Nb, by VASP in r²SCAN, for the crystal at rest. Vzz is the tensor's principal value of largest size, in 10²¹ V/m², and η its asymmetry. C_Q is the size of eQVzz/h, for ⁹³Nb, which has spin 9/2 and Q = −320 mb. Every atom is held where it was in our DFT code's calculation of the field gradients.", "Nb: Vzz = −0.28 along c and η = 0, so ⁹³Nb has C_Q = 2.19 MHz and its highest NQR line at 0.364 MHz.", "Vzz at other sites: Ti +0.86, C1 +0.71, C2 +0.71.", "In our tests in r²SCAN, gradients of under 10²¹ V/m² differed between the two codes by 0.09 × 10²¹ or more at one site in ten.", "The number of sites follows from the structure, which the repeat holds, so it isn't checked."]}], "notes_on_the_results": {"notes": ["At Nb, a coarser mesh of k-points changes the gradient by 7%.", "By Löwdin's projections, Nb's d orbitals hold 4.20 electrons, and dxy + dx²−y² − (dxz + dyz)/2 − dz² is 0.00, with z along the axis of Vzz. These counts move charge from anions to cations, so they compare only between sites with like neighbours, and to about 0.03 electron. A positive imbalance makes Vzz more positive, but uneven p orbitals, which aren't counted, often outweigh it.", "At Ti, C1 and C2, a coarser mesh of k-points may change the gradient by up to a quarter, or by 0.04 × 10²¹ V/m² where it is small."]}, "run_times": {"this_property": ["Our DFT code, r²SCAN single point with electric field gradients (12 atoms, 11×11×11 k-mesh): 9 s on 16 vCPUs (AMD EPYC).", "Our DFT code, r²SCAN single point with electric field gradients (12 atoms, 8×8×8 k-mesh): 15 s on 4 vCPUs (AMD EPYC).", "Our DFT code, r²SCAN single point (12 atoms, 8×8×8 k-mesh): 21 s on 4 vCPUs (AMD EPYC).", "Together these used 4.8 vCPU-minutes."]}}